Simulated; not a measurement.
{"formula": "C30H16Cl2CuN4O4", "space_group": "P-1", "property": "refractive index and optical absorption", "method": {"name": "r²SCAN+rVV10 by independent particles, moved to HSE06's gap, without excitons, local fields, phonons or spin–orbit coupling", "program": "dft", "known_error": "We have no test on magnets, and in our tests on 54 other crystals with direct gaps over 1.2 eV, it missed the refractive index measured below the gap by 3% on average."}, "notes": ["In a magnet one shift for all transitions is crude, and those within an ion's own shell, which colour many such crystals, are missing. Local fields, which are strong in a molecule or a molecular ion, would lower the index most along its bonds, and can halve the birefringence, though they hardly changed a carbonate's.", "The onsets share the error of HSE06's gap. In our tests on nine magnetic oxides of copper, HSE06's gap was always wider than the measured one, by 1.4 eV on average.", "Coordinates of k are in the reciprocal axes of the conventional cell.", "The remaining notes are on the crystal's structure and ground state.", "r²SCAN binds monovalent Cu in halides too weakly against divalent Cu and the metal, by 0.3 to 0.5 eV for each Cu atom in our tests against measurement. So it makes the real CuCl, CuBr and CuI unstable, and halides with less Cu too stable.", "Without a U, the gap in r²SCAN+rVV10 of a compound with moments on an open d shell can be several times too narrow.", "r²SCAN+rVV10 can choose the wrong magnetic order, or give one to a crystal that really has none."], "caution": "The crystal's structure or ground state is in some doubt; see the notes after the results.", "values": {"refractive_index_at_long_wavelengths": 1.98, "electronic_permittivity": 3.91, "refractive_index_at_589_nm": 2.14, "refractive_index_at_589_nm_by_polarisation": {"at 44° from a": 1.67, "at 30° from c": 2.16, "at 22° from b": 2.52}, "birefringence_at_long_wavelengths": 0.621, "birefringence_at_589_nm": 0.858, "abbe_number": null, "onset_of_direct_absorption_at_1_per_μm_eV": 2.66, "onset_above_band_gap_eV": 0.3, "onset_of_direct_absorption_at_10_per_μm_eV": 2.76, "direct_absorption_at_589_nm_per_μm": 0, "efficiency_of_an_ideal_solar_cell_0.5_μm_thick_by_direct_absorption_percent": 10.9}, "structure": {"cell": {"a": 7.595, "b": 8.693, "c": 9.386, "alpha": 89.76, "beta": 105.27, "gamma": 97.3}, "sites": [["N", "2i", 0.1123, 0.0574, 0.8277], ["N", "2i", 0.2933, 0.2577, 0.7384], ["H", "2i", 0.0462, 0.4004, 0.4335], ["H", "2i", 0.0601, 0.2259, 0.231], ["H", "2i", 0.1548, 0.6851, 0.4006], ["H", "2i", 0.2523, 0.6509, 0.0267], ["H", "2i", 0.3236, 0.9493, 0.4307], ["H", "2i", 0.4235, 0.2385, 0.2802], ["H", "2i", 0.4511, 0.8416, 0.9194], ["H", "2i", 0.5146, 0.4886, 0.6227], ["Cu", "1a", 0, 0, 0], ["C", "2i", 0.0243, 0.8107, 0.6955], ["C", "2i", 0.0341, 0.7137, 0.582], ["C", "2i", 0.1244, 0.959, 0.7154], ["C", "2i", 0.1447, 0.7617, 0.4883], ["C", "2i", 0.1756, 0.3271, 0.9313], ["C", "2i", 0.1913, 0.1981, 0.8311], ["C", "2i", 0.232, 0.0096, 0.6177], ["C", "2i", 0.2421, 0.9093, 0.5056], ["C", "2i", 0.2742, 0.4639, 0.8848], ["C", "2i", 0.3098, 0.6158, 0.9398], ["C", "2i", 0.3251, 0.1688, 0.626], ["C", "2i", 0.3475, 0.4192, 0.7708], ["C", "2i", 0.4205, 0.722, 0.8791], ["C", "2i", 0.4572, 0.5233, 0.7093], ["C", "2i", 0.4918, 0.6762, 0.7659], ["O", "2i", 0.0933, 0.3092, 0.0265], ["O", "2i", 0.4148, 0.2249, 0.5442], ["Cl", "2i", 0.2762, 0.9463, 0.1366]], "relaxed_in": "r²SCAN+rVV10", "starting_structure": "a measured one from the Crystallography Open Database"}, "ground_state": {"method": "r²SCAN+rVV10", "program": "dft", "energy_above_hull_meV_per_atom": 259, "magnetic_order": "ferromagnetic", "kind_of_order_is_decided_in_this_method": false}, "notes_on_the_results": {"notes": ["Every transition is moved up by 0.93 eV, which makes the least direct gap 2.38 eV, as in HSE06. That is also its band gap, to within 0.02 eV.", "The transition across r²SCAN+rVV10's least direct gap, at the zone-boundary point k = (0, 0, 0.5), is forbidden or nearly so: its Kane energy 2|p|²/m is under 0.01 eV. The first transition at that point whose mean Kane energy is 1 eV or more lies 0.53 eV higher.", "Some polarisation reaches 1 per μm at 2.43 eV, and at 2.93 eV all of them do, a spread of 0.50 eV. The first polarisation lies at 10° from b and the last at 25° from a, 90° apart. In between, the strongest absorption falls back to 0.40 per μm, at 2.64 eV.", "Up to 9 eV, the mean ε₂, smoothed by 0.1 eV, has 5 peaks, of which the lowest in energy and the most prominent are 2.7 at 3.0 eV, 3.1 at 3.7 eV, 4.2 at 5.5 eV and 2.8 at 6.9 eV.", "The mean index rises by 0.2373 from 656 to 486 nm, for an Abbe number of 4.8, which doesn't count, since the crystal absorbs at or near those wavelengths.", "Sunlight (AM1.5G) offers 8.0 mA/cm² above the band gap of 2.37 eV, of which a film 500 nm thick on a mirror, with no reflection at its front, absorbs 5.7. With only the radiative loss of a perfect absorber with that gap, a film's efficiency would be 10.9%.", "The remaining notes are on the crystal's structure and ground state.", "Its volume ends 5% smaller than in the measured structure from which it began. The calculation leaves out thermal and zero-point expansion.", "The magnetic order is undecided, since the lowest states are too close to rank with confidence. The spins lie 7.6 Å or more apart and hardly couple, so they would be paramagnetic at all but the lowest temperatures."]}, "run_times": {"this_property": ["HSE06 single point with band energies (57 atoms, 18 k-points, bands at 7 k-points, spin-polarised): 1.7 min on 32 vCPUs (Intel Xeon).", "r²SCAN+rVV10 single point with independent-particle optics (57 atoms, 80 k-points, 40-point k-mesh for the optics, 248 bands, k·p interpolation between the k-points, spin-polarised): 5.0 min on 16 vCPUs (Intel Xeon).", "r²SCAN+rVV10 single point with independent-particle optics (57 atoms, 80 k-points, 1 k-point for the optics, 69 empty bands, spin-polarised): 5.4 min on 16 vCPUs (Intel Xeon).", "Together these used 3.7 vCPU-hours."]}}